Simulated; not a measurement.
{"formula": "CaPtAl6", "space_group": "P4/mmm", "property": "electric field gradients and quadrupole couplings", "method": {"name": "r²SCAN", "program": "dft", "known_error": "These runs use's own PAW data, which differ from the ground state's."}, "notes": ["The gradients are for atoms at rest. Vzz is the tensor's principal value of largest size. A coupling is the size of eQVzz/h, for the isotope's tabulated quadrupole moment Q (Stone, IAEA, INDC(NDS)-0833, 2021). A site's number counts its element's sites in the structure's order.", "Spin–orbit coupling is left out, which can move the gradients at and beside Pt. In our tests it moved some heavy elements' by next to nothing, and Bi's in Bi₂Se₃ by over half.", "We haven't compared a gradient at Pt with measurement, so the known error doesn't cover it."], "caution": "Some of these results are doubtful; see the notes after them.", "structure": {"cell": {"a": 4.24, "c": 8.615}, "sites": [["Ca", "1a", 0, 0, 0], ["Pt", "1b", 0, 0, 0.5], ["Al", "2h", 0.5, 0.5, 0.148], ["Al", "4i", 0, 0.5, 0.3349]], "relaxed_in": "r²SCAN", "starting_structure": "a calculated one from the Open Quantum Materials Database"}, "values": {"sites": {"Ca": {"Vzz_1e21_V_per_m2": 1.76, "asymmetry": 0.0, "isotope": "43Ca", "quadrupole_coupling_size_MHz": 1.74, "highest_NQR_line_MHz": 0.372}, "Pt": {"Vzz_1e21_V_per_m2": 6.3, "asymmetry": 0.0, "Vzz_axis": "along c"}, "Al1": {"Vzz_1e21_V_per_m2": -0.94, "asymmetry": 0.0, "isotope": "27Al", "quadrupole_coupling_size_MHz": 3.32, "highest_NQR_line_MHz": 0.995}, "Al2": {"Vzz_1e21_V_per_m2": 1.69, "asymmetry": 0.3, "isotope": "27Al", "quadrupole_coupling_size_MHz": 5.98, "highest_NQR_line_MHz": 1.76}}}, "ground_state": {"method": "r²SCAN", "program": "dft", "energy_above_hull_meV_per_atom": 25, "magnetic_order": "none"}, "notes_on_the_results": {"notes": ["At Pt, a coarser mesh of k-points changes the gradient by 13%.", "By Löwdin's projections in the DFT code, Pt's d orbitals hold 9.05 electrons, and dxy + dx²−y² − (dxz + dyz)/2 − dz² is −0.03, with z along the axis of Vzz. These counts move charge from anions to cations, so they compare only between sites with like neighbours, and to about 0.03 electron. A positive imbalance makes Vzz more positive, but uneven p orbitals, which aren't counted, often outweigh it.", "The gradient at Pt is what is left of large parts that cancel.", "At Ca, Al1 and Al2, a coarser mesh of k-points may change the gradient by up to a quarter, or by 0.04 × 10²¹ V/m² where it is small."]}, "run_times": {"this_property": ["r²SCAN single point with electric field gradients (8 atoms, 2,560 k-points): 45 s on 4 vCPUs (Intel Xeon).", "r²SCAN single point with electric field gradients on a coarser k-mesh as a check (8 atoms, 1,210 k-points): 15 s on 4 vCPUs (Intel Xeon).", "r²SCAN single point (8 atoms, 576 k-points): 10 s on 4 vCPUs (AMD EPYC).", "Together these used 4.7 vCPU-minutes."]}}